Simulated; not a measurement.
{"formula": "RuO2", "space_group": "P4_2/mnm", "property": "electron–phonon coupling and superconductivity", "method": {"name": "An attempt at harmonic phonons and their coupling to the electrons by linear response in r²SCAN, without spin–orbit coupling, and then at the isotropic Eliashberg equations, with an assumed μ* of 0.13, the conventional value (arXiv:cond-mat/9604124), which we take at the phonons' root mean square energy", "program": "dft", "known_error": "In our tests on 39 superconductors it gave 0.3 to 5.5 times the measured transition temperature, and typically 1.3 times, on 20 its λ was typically 1.5 times the value inferred from experiment, and a few metals that hardly superconduct, or don't, got transitions of up to 12 K."}, "notes": ["The remaining notes are on the crystal's structure and ground state.", "Without a U, r²SCAN can turn an insulating oxide or halide with moments into a metal.", "r²SCAN can give a metal moments that are too large, or that the real one lacks, and can choose the wrong order."], "caution": "Some of these results are doubtful; see the notes after them.", "structure": {"cell": {"a": 4.497, "c": 3.11}, "sites": [["Ru", "2a", 0, 0, 0], ["O", "4f", 0.3045, 0.3045, 0]], "relaxed_in": "r²SCAN", "starting_structure": "a measured one from the Crystallography Open Database"}, "values": {"electron_phonon_coupling_lambda": null, "superconducting_temperature_K": null}, "measured": ["The measured resistivity is 36 μΩ cm, along c, at room temperature, by four-probe measurement, on a single crystal (Paul et al., arXiv:2512.03108, 2025).", "The measured Sommerfeld coefficient is 5.12 mJ/K² per mole of formula units, from 1.1 to 10 K, from the heat capacity, on a single crystal (Paul et al., arXiv:2512.03108, 2025).", "A measured resistivity includes scattering by defects, and in a magnet by spins.", "A measured coefficient includes the enhancement of the electrons' mass by phonons and by spin fluctuations."], "ground_state": {"method": "r²SCAN", "program": "dft", "energy_above_hull_meV_per_atom": 0, "magnetic_order": "antiferromagnetic"}, "notes_on_the_results": {"notes": ["No value is given. The ground state has moments, which a run in PBEsol didn't keep, and this calculation is of the crystal without them.", "The run's numbers follow all the same. They may be far off.", "The DFT code relaxed the crystal again in r²SCAN, where its volume is 0.9% smaller. Linear response gave its harmonic phonons and their coupling to the electrons, on a mesh that stands for a supercell 12 Å wide. The electrons' smearing of 0.4 eV, with which the phonons were calculated, can hide a weak charge-density wave.", "Coupling: λ = 0.65, with 0.53 states per eV per atom at r²SCAN's Fermi level. The phonons that couple have a logarithmic mean of 44.9 meV and a root mean square of 52.9 meV, so λ⟨ω²⟩ = 1818 meV². That product goes inversely as the mass of the atoms that move, so it compares the strength of scattering only between crystals of like masses. The highest phonon is 88.6 meV.", "Phonons under 52.6 meV give half of λ. By wavevector, the 26% of the zone that couples most strongly gives half. The three lowest of the 18 branches give 16%. By the atoms that move, Ru gives 0.23 and O gives 0.42.", "Transition: the isotropic Eliashberg equations give 9.9 K with an assumed repulsion of μ* = 0.13 at the phonons' root mean square energy, 14.1 K with 0.10 and 6.6 K with 0.16. McMillan's formula gives 11.0 K, and Allen and Dynes's 11.3 K.", "The anisotropic equations, which let the gap vary over the Fermi surface as it can in a clean crystal, and follow the density of states away from the Fermi level, give 13.9 K. At a quarter of that temperature, the middle 90% of the states at the Fermi level have gaps of 0.85 to 2.45 meV, a spread of 84% of their mean.", "The coupling makes the electrons 1 + λ = 1.65 times as heavy, and with that their heat capacity over the temperature is γ = 6.15 mJ/(mol K²) per formula unit. The bands alone give a plasma energy of E = 3.5 eV and a Fermi speed of v = 0.30 × 10⁶ m/s, in the mean over directions. Without defects, the London penetration depth is then ħc√(1 + λ)/E = 73 nm. Mitrović's fit gives a superconducting gap of Δ = 1.53 meV for the isotropic transition, and so a coherence length of ħv/(πΔ(1 + λ)) = 24.9 nm.", "With an eighth of the points on the mesh for the Fermi surface, λ comes out 3% higher, and the transition 0.9 K higher. The full mesh's density of states is within 3% of the converged one. The phonons' own mesh wasn't refined. The phonons were calculated directly at only some of the wavevectors that would double the primitive cell, so an instability there could be missed. They are only interpolated at q = (0.5, 0, 0), q = (0.5, 0, 0.5), q = (0.5, 0.5, 0) and q = (0.5, 0.5, 0.5) in the reciprocal axes of the cell that is given.", "The remaining notes are on the crystal's structure and ground state.", "The ground state leaves out spin–orbit coupling, which is strong on Ru, and can change or remove the moments, and with them the order and any gap."]}, "run_times": {"this_property": ["r²SCAN single point, 2 runs (6 atoms): 3 s (144 k-points) and 9 s (1,408 k-points) on 4 vCPUs.", "r²SCAN relaxation (6 atoms, 588 k-points, 6 steps): 19 s on 4 vCPUs (AMD EPYC).", "r²SCAN DFPT electron–phonon coupling with its ground state, Boltzmann resistivity and Eliashberg equations (6 atoms, 972 k-points, 36-point q-mesh, 18,432-point fine k- and q-mesh): 35 min on 60 vCPUs (Intel Xeon).", "Together these used 35 vCPU-hours."]}}